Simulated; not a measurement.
{"formula": "Ba2Sr", "space_group": "Cm", "property": "plasma frequency and Fermi velocity", "method": {"name": "r²SCAN", "program": "The DFT code and BoltzTraP2 26.3.1", "known_error": "In our tests on 28 metals, its plasma frequencies missed the measured ones by 13% in the median and were mostly too high, most of all in the magnets Fe and FeSn, at 1.7 and 2.6 times the measured."}, "notes": ["BoltzTraP2 interpolated the bands from 427 irreducible k-points. The sums over the Fermi surface are at 300 K, without spin–orbit coupling. The plasma frequency is Drude's, unscreened. All electrons are taken to have one mean free path λ, which isn't calculated. Correlations that make electrons heavier are left out.", "These are the figures of the magnetic order that is given, and can change much with that order."], "caution": "Some of these results are doubtful; see the notes after them.", "structure": {"cell": {"a": 16.422, "b": 4.506, "c": 10.633, "beta": 104.52}, "sites": [["Ba", "2a", 0, 0, 0], ["Ba", "2a", 0.0535, 0, 0.6095], ["Ba", "2a", 0.3304, 0, 0.6669], ["Ba", "2a", 0.6662, 0, 0.3309], ["Sr", "2a", 0.3862, 0, 0.272], ["Sr", "2a", 0.7231, 0, 0.9486]], "relaxed_in": "r²SCAN", "starting_structure": "a calculated one from the Alexandria database"}, "values": {"plasma_frequency_eV": 1.34, "rms_fermi_velocity_1e5_m_per_s": 3.41, "resistivity_times_mean_free_path_1e-16_ohm_m2": 101, "lowest_plasma_frequency_eV": 1.06, "highest_plasma_frequency_eV": 1.74, "resistivity_times_mean_free_path_along_best_axis_1e-16_ohm_m2": 63.8, "resistivity_times_mean_free_path_along_worst_axis_1e-16_ohm_m2": 147}, "ground_state": {"method": "r²SCAN", "program": "dft", "energy_above_hull_meV_per_atom": 0, "magnetic_order": "ferromagnetic", "kind_of_order_is_decided_in_this_method": false}, "notes_on_the_results": {"notes": ["Those differ slightly, which adds to the error of any difference between the runs, and can by itself fail a check.", "The plasma frequency is 1.74 eV along [10−1], 1.10 along b and 1.06 at 24° from [101], with a root mean square of 1.34.", "The resistivity times λ is 63.8 × 10⁻¹⁶ Ω m² along [10−1], 140 along b and 147 at 24° from [101], with a harmonic mean of 101.", "The mean plasma frequency is 1.11 eV for the majority spin and 0.75 eV for the minority spin, which add in squares. In these sums the two spins have 0.17 and 0.20 states per eV and atom, with root-mean-square velocities of 4.20 and 2.58 × 10⁵ m/s. With one relaxation time, the current's spin polarisation is 37%, in favour of the majority spin.", "The remaining notes are on the crystal's structure and ground state.", "DFT often gives a metal weak moments that the real one lacks, so this one's may not be real."]}, "run_times": {"this_property": ["r²SCAN single point with band energies, 6 runs (6 atoms, 270 k-points, spin-polarised): from 57 s (bands at 157 k-points) to 2.3 min (bands at 427 k-points) on 16 vCPUs (Intel Xeon), summing to 8.4 min.", "r²SCAN single point with band energies, 5 runs (6 atoms, 270 k-points, spin-polarised): from 5.2 min (bands at 157 k-points) to 8.3 min (bands at 427 k-points) on 16 vCPUs (Intel Xeon), summing to 37 min.", "BoltzTraP2, band interpolation and Boltzmann transport, 3 runs (6 atoms): from 2 s (12 bands, 58 irreducible k-points) to 3 s (14 bands, 427 irreducible k-points) on 4 vCPUs (AMD EPYC), summing to 8 s.", "Together these used 12 vCPU-hours."]}}